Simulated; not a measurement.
{"formula": "Tl3Pm2ErTe6", "space_group": "C2/m", "property": "vacancy", "of": {"defect": "Te vacancy", "site": ["Te", "8j", 0.235, 0.3375, 0.7179], "charge": 0}, "method": {"name": "r²SCAN+rVV10 supercell, relaxed in a fixed cell", "program": "our DFT code", "known_error": "In 25 pure metals the vacancy's energy was 0.3 eV from the measured one on average and up to 1.1 eV off, and five vacancies other than O's in compounds with a gap were 0.2 to 1.1 eV too low; no alloy or metallic compound was checked, and of magnetic compounds only two oxides, whose O vacancies were 0.3 and 0.9 eV too high."}, "notes": ["It is in a supercell of 60 atoms that repeats every 13.1 Å.", "In the compound the chemical potential of Te is at most its element's, and wherever it is lower, the vacancy costs less by as much.", "Only the neutral defect was calculated, though in a crystal with a gap a charged one may cost less.", "An element's sites are numbered in the order in which the structure lists them.", "The values leave out spin–orbit coupling.", "The remaining notes are on the crystal's structure and ground state.", "Pm and Er are calculated as trivalent, with their 4f electrons held in the core, so those moments and levels are left out. Their PAW files are pslibrary's, regenerated with an added f projector that was set by agreement with VASP.", "Without spin–orbit coupling, a narrow gap in r²SCAN+rVV10 of a compound of Sb, Te, Hg or Tl can be too wide as well as too narrow.", "With spin–orbit coupling a gap in r²SCAN+rVV10 is usually too narrow, so it needn't be nearer the real one than the gap without.", "The ground state's values with spin–orbit coupling are our DFT code's without it, plus the changes that VASP finds in r²SCAN, since our DFT code can't add it with our PAW files that hold 4f electrons in the core."], "caution": "The crystal's structure or ground state is in some doubt; see the notes after the results.", "values": {"formation_energy_with_its_atom_put_in_its_element_eV": 3.92, "the_same_with_no_atom_moved_eV": 4.16, "element_as": "trigonal Te (space group P3_121)", "change_of_net_moment_without_4f_moments_muB": 0.0}, "structure": {"cell": {"a": 7.723, "b": 13.374, "c": 8.481, "beta": 107.66}, "sites": [["Tl", "2a", 0, 0, 0], ["Tl", "4g", 0, 0.3304, 0], ["Pm", "4h", 0, 0.1662, 0.5], ["Er", "2d", 0, 0.5, 0.5], ["Te", "4i", 0.2487, 0, 0.7207], ["Te", "8j", 0.235, 0.3375, 0.7179]], "relaxed_in": "r²SCAN+rVV10", "starting_structure": "a calculated one from the Alexandria database"}, "ground_state": {"method": "r²SCAN+rVV10", "program": "our DFT code", "energy_above_hull_meV_per_atom": 2, "magnetic_order_without_4f_moments": "none"}, "notes_on_the_results": {"notes": ["Of the sites that DFT relaxed, the cheapest is Te2.", "Relaxing moves the nearest atoms: 1 Er by 0.12 Å outwards; 2 Pm by 0.10 Å outwards on average; 3 Tl by 0.40 to 0.56 Å inwards.", "The crystal's gap in r²SCAN+rVV10 is 0.71 eV, and the vacancy leaves 2.0 electrons in it, about 0.3 eV above the valence band.", "A learned potential (PET-OMat) gave DFT its first guesses, and found no other low minimum by pushing the atoms around this vacancy. From the undistorted crystal, DFT reached the same energy. Also relaxed: Te1, 0.01 eV higher (its largest move is Tl's 0.52 Å and its highest filled level lies about 0.3 eV above the valence band).", "The 4f electrons of Pm and Er are held in the core, so a vacancy's electrons or holes can't change their number here. If they do in the real crystal, the vacancy takes less energy.", "The remaining notes are on the crystal's structure and ground state.", "The ground state's band edges weren't searched for again with spin–orbit coupling, so its gap with that may be too wide."]}, "run_times": {"this_property": ["The learned potential PET-OMat, relaxations of a supercell with a vacancy (59 atoms, 2 defect positions): 54 s on 16 vCPUs (AMD EPYC).", "Our DFT code, r²SCAN+rVV10 relaxation in a fixed cell, 5 runs (6 k-points): from 53 s to 3.0 min (both of those: 59 atoms, 6 steps) on 16 vCPUs, summing to 9.3 min.", "Our DFT code, r²SCAN+rVV10 single point, 13 runs: from 17 s (12 atoms, 120 k-points) to 7.8 min (59 atoms, 6 k-points, spin-polarised) on 16 vCPUs, summing to 33 min.", "Our DFT code, r²SCAN+rVV10 single point (12 atoms, 30 k-points): 17 s on 4 vCPUs (Intel Xeon).", "Together these used 11 vCPU-hours.", "Its runs, timed or not, include those on the perfect crystal, but not any shared ones behind its element's energy."]}}